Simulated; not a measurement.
{"material": "amorphous SiO₂/largely crystalline HfO₂ with an oxide layer of 50% Dy and 50% Nd", "family": "dipole layers between amorphous silica and largely crystalline hafnia", "design": {"dopant": "Dy", "codopant": "Nd", "share": 50}, "added_cations_1e14_per_cm2": {"Dy": 3.63, "Nd": 3.63}, "method": "Learned potentials made this structure. NEP89 quenched the two films, and PET-MAD relaxed them, and then, with every mass set to 25 u, melted the middle of the stack at 5000 K, held it at 3200 K for 4.5 ps, cooled it to 1400 K in 9 ps and then to 100 K, and relaxed it. r²SCAN in our DFT code at 500 eV (PAW, Γ point, dipole correction) then relaxed it for up to 12 steps, towards 0.12 eV/Å. Atoms tagged 0 stayed where the potentials put them, and those tagged 2 moved as one body. The undoped stacks' and crystalline oxides' values were calculated beforehand in our DFT code, with the same PAW files. A threshold shift is the vacuum step of a blank, which is the same stack with a layer of HfO₂, less this stack's. The learned potential is poor for open 4f shells, so it melted Y in place of Dy, and only the DFT relaxation tells the two apart. There Dy is trivalent, with its 4f electrons held in the core, so their levels are left out of the gap. The learned potential is poor for open 4f shells, so it melted La in place of Nd, and only the DFT relaxation tells the two apart. There Nd is trivalent, with its 4f electrons held in the core, so their levels are left out of the gap.", "check_against_measurements": "This method missed its check: for six elements, differences between mean shifts were 0.32 V off, where 0.25 was allowed and predicting no change gives 0.44. That supports a large change's direction, and not its size. The other quantities are unchecked. Measured with Dy alone, in other stacks: about −0.25 V from a 1 nm cap, of which an unknown share reached the interface (Van Elshocht et al., Journal of Vacuum Science and Technology B 27, 209, 2009). No measured shift was compared for Nd.", "limits": "There is no silicon channel, gate metal or fixed charge, and the layer was put at the interface by hand. The potentials have no explicit long-range electrostatics. PET-MAD's energies favour large dipoles more than r²SCAN's do, so it probably exaggerates differences between layers. The slab's free faces can set its gap. The melt's height is fixed by an assumed volume for each oxide, which the added thickness mostly repeats.", "note": "This is one small glass. Its step scatters from glass to glass by 0.6 to 1.2 V, depending on the layer, so only the mean of many is a prediction. A state's shares are as our DFT code divides it among the atoms, and another division would give other shares.", "caution": "Some of these results are doubtful; see the notes after them.", "zero_of_the_shifts": "The blank only adds HfO₂ to HfO₂, which should shift nothing, yet its vacuum step lies 0.26 ± 0.05 V from that of the stack with no layer, for an unknown cause. So the zero of these shifts is unsure by about that much, and those from the blank were mostly more negative than the measured ones.", "threshold_shift_of_all_cells_V": {"mean": -0.592, "standard_error": 0.069, "cells": 128, "mean_from_the_stack_with_no_layer": -0.327}, "r2SCAN": {"vacuum_step_hafnia_less_silica_eV": -1.085, "slab_gap_eV": 4.233, "highest_filled_state_shares": {"O": 0.93, "Si": 0.0, "Hf": 0.02, "Nd": 0.01, "Dy": 0.04}, "lowest_empty_state_shares": {"O": 0.41, "Si": 0.0, "Hf": 0.59, "Nd": 0.0, "Dy": 0.0}, "threshold_shift_V": -0.21, "largest_force_left_eV_per_angstrom": 0.084, "dopants": {"Dy": {"effective_coordination_number": 4.55, "oxygen_bond_angstrom": 2.215, "share_of_its_oxygens_on_Si": 0.35, "share_of_its_oxygens_on_Hf": 0.53}, "Nd": {"effective_coordination_number": 5.8, "oxygen_bond_angstrom": 2.412, "share_of_its_oxygens_on_Si": 0.42, "share_of_its_oxygens_on_Hf": 0.5}}, "Si_O_Si_bridges": 44, "oxygens_on_one_Si": 8, "O_O_bonds": 0}, "structure_from_the_learned_potentials": {"cell_angstrom": [10.5, 10.5, 29.0], "elements": "O O Si O O O O Si O O O Si O O O Si O Si Si O O O O O O O Si O Si Si O O O Si O O Si O Si O Si O O O O Si O O Si O Si O O O O Si O O Si O O Si Si O O Si Si O Si Si O O O O Hf O O O O O O O O O Hf Hf O Hf Hf O O Hf O Hf O O O Hf O Hf Hf O O O O O O Hf Hf O O O Hf Hf O O Hf O Hf O O Hf O O O Hf O O O O Hf Hf O Hf O O O Hf O O O O Hf Hf Nd O O O O Nd O O Dy O Dy O Dy Nd Nd O O O O Dy", "tags": "10001001100001100100101100100110101011111001100111110011100001001111001122121112221222121112211211212121222122111212121122221221111222112111212111111111111111111111", "positions_angstrom": [[6.42, 9.023, 9.928], [10.329, 9.98, 5.483], [3.38, 1.358, 6.186], [6.757, 5.049, 8.38], [0.761, 9.577, 10.036], [6.169, 8.656, 5.683], [4.841, 9.188, 7.866], [3.752, 8.924, 12.123], [4.502, 4.977, 12.871], [3.032, 5.545, 5.258], [8.821, 7.913, 5.559], [7.364, 7.682, 6.227], [7.902, 3.769, 6.411], [8.28, 7.273, 10.33], [3.284, 2.035, 10.378], [0.332, 0.782, 6.302], [10.494, 8.426, 7.592], [4.272, 2.059, 9.124], [10.331, 9.633, 8.681], [9.469, 2.91, 8.408], [9.21, 4.073, 10.716], [4.723, 3.605, 9.008], [5.042, 5.722, 10.364], [5.37, 0.884, 9.341], [10.488, 4.592, 6.703], [1.016, 7.548, 5.293], [10.303, 3.496, 9.704], [3.54, 8.05, 5.921], [9.413, 3.357, 6.847], [3.969, 5.891, 11.576], [7.342, 8.07, 15.462], [0.295, 0.471, 7.905], [0.733, 2.522, 10.625], [10.304, 8.426, 5.961], [2.408, 5.712, 11.471], [1.853, 0.997, 5.866], [0.995, 9.83, 11.619], [4.325, 7.382, 12.15], [4.08, 3.459, 13.374], [7.073, 1.043, 11.578], [2.1, 2.168, 11.423], [9.912, 2.078, 5.979], [6.963, 6.157, 5.923], [6.578, 3.585, 10.745], [0.809, 4.649, 9.164], [3.625, 4.202, 6.024], [1.872, 6.428, 7.424], [2.085, 8.734, 12.224], [7.753, 8.393, 9.301], [4.014, 9.505, 10.6], [5.862, 4.529, 9.64], [1.831, 0.71, 12.085], [3.558, 1.579, 7.793], [3.666, 2.724, 5.335], [7.885, 3.08, 12.957], [5.108, 9.774, 9.395], [2.589, 0.704, 15.617], [4.324, 0.111, 5.719], [2.386, 6.914, 5.94], [5.187, 4.408, 6.392], [7.48, 7.823, 7.826], [8.31, 7.068, 11.966], [4.714, 9.126, 6.264], [2.556, 3.998, 7.248], [10.108, 4.288, 13.214], [8.824, 4.268, 12.264], [6.644, 2.501, 11.962], [2.624, 3.074, 12.686], [6.7, 4.818, 6.769], [1.29, 4.928, 7.66], [9.819, 7.257, 12.485], [8.809, 9.627, 9.197], [6.375, 5.77, 23.677], [1.125, 8.524, 21.917], [2.699, 7.146, 16.839], [1.117, 5.797, 21.726], [1.081, 0.201, 18.498], [9.693, 5.643, 15.561], [6.515, 4.441, 20.091], [4.629, 8.526, 21.905], [4.628, 0.551, 21.72], [6.376, 0.52, 23.673], [6.201, 10.019, 17.602], [2.873, 5.772, 23.671], [9.878, 9.644, 22.214], [8.124, 1.807, 23.31], [8.155, 5.363, 18.149], [8.124, 7.056, 23.307], [0.969, 1.602, 19.778], [9.312, 10.338, 15.088], [6.687, 5.346, 15.579], [4.625, 1.809, 23.304], [4.624, 3.275, 21.915], [4.675, 1.098, 19.371], [3.776, 7.073, 18.697], [9.875, 8.209, 23.742], [1.18, 8.359, 16.903], [8.051, 0.337, 19.582], [6.373, 8.212, 23.729], [4.767, 5.48, 19.498], [4.625, 7.061, 23.299], [9.689, 9.645, 20.166], [6.373, 2.961, 23.738], [6.689, 1.879, 19.389], [1.121, 3.272, 21.914], [9.872, 5.767, 23.677], [8.131, 8.521, 21.917], [7.798, 9.845, 16.328], [9.87, 4.391, 22.207], [9.872, 2.959, 23.735], [3.854, 9.809, 19.318], [9.609, 4.706, 20.075], [8.446, 6.577, 19.661], [2.872, 4.392, 22.207], [9.356, 1.963, 19.747], [2.878, 8.211, 23.728], [10.432, 8.997, 18.34], [9.878, 0.519, 23.686], [8.169, 6.45, 16.408], [10.459, 7.081, 19.356], [2.872, 2.96, 23.734], [2.878, 9.644, 22.203], [8.131, 0.545, 21.729], [4.626, 5.796, 21.722], [5.255, 2.497, 12.805], [1.123, 1.808, 23.306], [2.88, 0.52, 23.671], [1.787, 5.491, 17.523], [4.55, 1.661, 17.382], [6.415, 9.727, 20.119], [8.071, 3.427, 19.1], [6.375, 4.392, 22.209], [8.121, 3.268, 21.914], [1.122, 7.058, 23.306], [7.94, 3.03, 17.088], [6.637, 0.437, 15.078], [8.122, 5.795, 21.725], [1.084, 5.232, 19.352], [2.9, 4.777, 20.12], [2.97, 1.952, 19.751], [1.12, 0.549, 21.725], [2.929, 6.631, 14.931], [6.382, 9.644, 22.204], [5.24, 8.573, 18.654], [1.099, 6.206, 13.354], [4.696, 4.457, 17.835], [7.842, 5.546, 12.327], [4.067, 3.399, 14.972], [8.989, 10.462, 17.833], [5.38, 7.058, 14.4], [7.18, 7.969, 12.679], [8.576, 7.947, 17.855], [9.246, 3.552, 15.256], [6.346, 7.02, 19.435], [0.786, 0.519, 14.546], [4.487, 8.308, 16.545], [5.822, 3.399, 16.453], [2.417, 2.779, 16.874], [7.887, 10.112, 13.085], [0.905, 3.302, 18.687], [4.411, 9.501, 13.473], [10.23, 10.048, 12.558], [0.5, 2.47, 15.427], [4.569, 10.43, 15.762]]}, "structure_after_r2SCAN": {"cell_angstrom": [10.5, 10.5, 29.0], "elements": "O O Si O O O O Si O O O Si O O O Si O Si Si O O O O O O O Si O Si Si O O O Si O O Si O Si O Si O O O O Si O O Si O Si O O O O Si O O Si O O Si Si O O Si Si O Si Si O O O O Hf O O O O O O O O O Hf Hf O Hf Hf O O Hf O Hf O O O Hf O Hf Hf O O O O O O Hf Hf O O O Hf Hf O O Hf O Hf O O Hf O O O Hf O O O O Hf Hf O Hf O O O Hf O O O O Hf Hf Nd O O O O Nd O O Dy O Dy O Dy Nd Nd O O O O Dy", "tags": "10001001100001100100101100100110101011111001100111110011100001001111001122121112221222121112211211212121222122111212121122221221111222112111212111111111111111111111", "positions_angstrom": [[6.417, 9.056, 9.91], [10.329, 9.98, 5.483], [3.38, 1.358, 6.186], [6.757, 5.049, 8.38], [0.807, 9.564, 9.984], [6.169, 8.656, 5.683], [4.841, 9.188, 7.866], [3.71, 9.005, 12.025], [4.491, 5.096, 12.728], [3.032, 5.545, 5.258], [8.821, 7.913, 5.559], [7.364, 7.682, 6.227], [7.902, 3.769, 6.411], [8.291, 7.275, 10.268], [3.281, 2.034, 10.331], [0.332, 0.782, 6.302], [10.494, 8.426, 7.592], [4.294, 2.064, 9.106], [10.331, 9.633, 8.681], [9.469, 2.91, 8.408], [9.154, 4.113, 10.64], [4.723, 3.605, 9.008], [4.932, 5.802, 10.218], [5.418, 0.914, 9.294], [10.488, 4.592, 6.703], [1.016, 7.548, 5.293], [10.286, 3.517, 9.688], [3.54, 8.05, 5.921], [9.413, 3.357, 6.847], [3.9, 6.0, 11.462], [7.36, 8.281, 15.152], [0.295, 0.471, 7.905], [0.705, 2.535, 10.606], [10.304, 8.426, 5.961], [2.337, 5.842, 11.4], [1.853, 0.997, 5.866], [0.992, 9.908, 11.551], [4.305, 7.484, 12.004], [4.045, 3.611, 13.27], [7.07, 1.172, 11.549], [2.102, 2.217, 11.361], [9.912, 2.078, 5.979], [6.963, 6.157, 5.923], [6.525, 3.727, 10.799], [0.808, 4.661, 9.162], [3.625, 4.202, 6.024], [1.872, 6.428, 7.424], [2.05, 8.802, 12.183], [7.746, 8.418, 9.284], [3.966, 9.596, 10.514], [5.82, 4.585, 9.627], [1.877, 0.759, 12.039], [3.558, 1.579, 7.793], [3.666, 2.724, 5.335], [7.906, 3.204, 12.95], [5.118, 9.814, 9.365], [2.635, 0.869, 15.41], [4.324, 0.111, 5.719], [2.386, 6.914, 5.94], [5.187, 4.408, 6.392], [7.48, 7.823, 7.826], [8.274, 7.17, 11.911], [4.714, 9.126, 6.264], [2.556, 3.998, 7.248], [10.172, 4.404, 13.049], [8.831, 4.362, 12.19], [6.642, 2.61, 11.986], [2.619, 3.172, 12.577], [6.7, 4.818, 6.769], [1.29, 4.928, 7.66], [9.738, 7.511, 12.468], [8.809, 9.649, 9.193], [6.38, 5.997, 23.349], [1.13, 8.751, 21.588], [2.688, 7.361, 16.53], [1.122, 6.023, 21.397], [1.071, 0.415, 18.181], [9.713, 5.834, 15.284], [6.528, 4.679, 19.774], [4.634, 8.753, 21.576], [4.632, 0.778, 21.391], [6.38, 0.747, 23.344], [6.167, 10.221, 17.284], [2.878, 5.998, 23.343], [9.883, 9.871, 21.886], [8.128, 2.034, 22.981], [8.162, 5.57, 17.826], [8.129, 7.283, 22.978], [0.965, 1.813, 19.458], [9.316, 10.532, 14.864], [6.637, 5.592, 15.345], [4.63, 2.035, 22.975], [4.629, 3.501, 21.586], [4.71, 1.286, 19.038], [3.777, 7.277, 18.388], [9.88, 8.436, 23.413], [1.172, 8.584, 16.57], [8.066, 0.562, 19.284], [6.378, 8.438, 23.4], [4.757, 5.691, 19.186], [4.63, 7.288, 22.97], [9.701, 9.857, 19.851], [6.378, 3.188, 23.41], [6.702, 2.098, 19.092], [1.126, 3.498, 21.585], [9.877, 5.994, 23.349], [8.136, 8.748, 21.588], [7.796, 10.027, 16.065], [9.875, 4.618, 21.878], [9.876, 3.186, 23.406], [3.861, 10.004, 19.013], [9.608, 4.924, 19.753], [8.442, 6.786, 19.335], [2.876, 4.619, 21.878], [9.372, 2.183, 19.444], [2.883, 8.437, 23.4], [10.432, 9.208, 18.029], [9.883, 0.745, 23.357], [8.172, 6.658, 16.09], [10.462, 7.296, 19.025], [2.877, 3.187, 23.405], [2.883, 9.87, 21.874], [8.135, 0.772, 21.4], [4.631, 6.023, 21.393], [5.253, 2.616, 12.839], [1.128, 2.034, 22.977], [2.884, 0.746, 23.342], [1.788, 5.714, 17.205], [4.626, 1.857, 17.066], [6.414, 9.954, 19.791], [8.077, 3.65, 18.814], [6.38, 4.619, 21.88], [8.126, 3.494, 21.586], [1.127, 7.285, 22.977], [7.946, 3.209, 16.822], [6.676, 0.591, 14.763], [8.127, 6.022, 21.396], [1.086, 5.433, 19.018], [2.897, 4.987, 19.8], [2.981, 2.15, 19.324], [1.125, 0.776, 21.396], [2.888, 6.829, 14.642], [6.386, 9.87, 21.875], [5.238, 8.761, 18.34], [1.019, 6.36, 13.235], [4.674, 4.615, 17.57], [7.876, 5.648, 12.305], [3.966, 3.634, 14.86], [8.988, 10.672, 17.552], [5.363, 7.259, 14.192], [7.079, 8.063, 12.508], [8.569, 8.161, 17.54], [9.331, 3.696, 15.104], [6.356, 7.232, 19.111], [0.815, 0.7, 14.386], [4.524, 8.452, 16.231], [5.83, 3.608, 16.173], [2.497, 2.906, 16.669], [7.932, 10.158, 12.923], [0.902, 3.513, 18.368], [4.401, 9.589, 13.346], [10.197, 10.248, 12.384], [0.584, 2.638, 15.258], [4.61, 10.604, 15.476]]}, "notes_on_the_results": {"known_limit": "Where our DFT code holds a lanthanide's 4f shell in the core, it uses pslibrary's PAW files with an added f projector. That projector was set by agreement with VASP, so a repeat in VASP isn't wholly independent. "}, "run_times": ["melt and quench of 2 cells with the learned potential PET-MAD, 64 runs (164 atoms): 3,372 to 6,911 s each on 4 vCPUs (AMD EPYC).", "r²SCAN relaxation in our DFT code, 128 runs (164 atoms): 130 to 1,704 s each on 16 vCPUs (AMD EPYC, Intel Xeon).", "HSE06 single point in our DFT code, 4 runs (164 atoms): 450 to 790 s each on 16 vCPUs (AMD EPYC)."]}